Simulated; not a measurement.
{"material": "amorphous SiO₂/largely crystalline HfO₂ with an oxide layer of 50% Ba and 50% Th", "family": "dipole layers between amorphous silica and largely crystalline hafnia", "design": {"dopant": "Ba", "codopant": "Th", "share": 50}, "added_cations_1e14_per_cm2": {"Ba": 3.63, "Th": 3.63}, "method": "Learned potentials made this structure. NEP89 quenched the two films, and PET-MAD relaxed them, and then, with every mass set to 25 u, melted the middle of the stack at 5000 K, held it at 3200 K for 4.5 ps, cooled it to 1400 K in 9 ps and then to 100 K, and relaxed it. r²SCAN at 500 eV (PAW, Γ point, dipole correction) then relaxed it for up to 12 steps, towards 0.12 eV/Å. Atoms tagged 0 stayed where the potentials put them, and those tagged 2 moved as one body. The undoped stacks' and crystalline oxides' values were calculated beforehand in the DFT code, with the same PAW files. A threshold shift is the vacuum step of a blank, which is the same stack with a layer of HfO₂, less this stack's.", "check_against_measurements": "This method missed its check: for six elements, differences between mean shifts were 0.32 V off, where 0.25 was allowed and predicting no change gives 0.44. That supports a large change's direction, and not its size. The other quantities are unchecked. No measured shift was compared for Ba. No measured shift was compared for Th.", "limits": "There is no silicon channel, gate metal or fixed charge, and the layer was put at the interface by hand. The potentials have no explicit long-range electrostatics. PET-MAD's energies favour large dipoles more than r²SCAN's do, so it probably exaggerates differences between layers. The slab's free faces can set its gap. The melt's height is fixed by an assumed volume for each oxide, which the added thickness mostly repeats.", "note": "This is one small glass. Its step scatters from glass to glass by 0.6 to 1.2 V, depending on the layer, so only the mean of many is a prediction. A state's shares are as the DFT code divides it among the atoms, and another division would give other shares.", "zero_of_the_shifts": "The blank only adds HfO₂ to HfO₂, which should shift nothing, yet its vacuum step lies 0.26 ± 0.05 V from that of the stack with no layer, for an unknown cause. So the zero of these shifts is unsure by about that much, and those from the blank were mostly more negative than the measured ones.", "threshold_shift_of_all_cells_V": {"mean": -1.018, "standard_error": 0.074, "cells": 128, "mean_from_the_stack_with_no_layer": -0.753}, "r2SCAN": {"vacuum_step_hafnia_less_silica_eV": 0.062, "slab_gap_eV": 3.886, "highest_filled_state_shares": {"Si": 0.0, "O": 0.95, "Hf": 0.04, "Th": 0.0, "Ba": 0.0}, "lowest_empty_state_shares": {"Si": 0.25, "O": 0.66, "Hf": 0.01, "Th": 0.02, "Ba": 0.06}, "threshold_shift_V": -1.845, "largest_force_left_eV_per_angstrom": 0.624, "dopants": {"Ba": {"effective_coordination_number": 6.01, "oxygen_bond_angstrom": 2.813, "share_of_its_oxygens_on_Si": 0.65, "share_of_its_oxygens_on_Hf": 0.45}, "Th": {"effective_coordination_number": 5.95, "oxygen_bond_angstrom": 2.329, "share_of_its_oxygens_on_Si": 0.3, "share_of_its_oxygens_on_Hf": 0.65}}, "Si_O_Si_bridges": 41, "oxygens_on_one_Si": 14, "O_O_bonds": 0}, "structure_from_the_learned_potentials": {"cell_angstrom": [10.5, 10.5, 30.0], "elements": "Si Si Si O O Si O Si O O O O O Si O Si O Si O O O Si O O Si O O O O O Si Si Si O Si Si O Si O O O O Si O Si O O O O O Si Si O O O Si Si O O O Si O O Si O O O O O O O O O O Hf O Hf Hf Hf O O Hf O O O O O O Hf Hf O Hf Hf O O Hf Hf O O Hf Hf Hf O O O Hf O Hf O Hf Hf O O O O O Hf O O Hf O O O O O O O O O O Hf O O O O O Hf O O Hf O O O Hf Th O Ba O O O Ba Ba O O Ba Th O O O O O Th Th O", "tags": "01111111100001010101110111110010001100111110011111000000000100001001011121112222112112211221212212122121211122121112112211112121121122212122222111111111111111111111", "positions_angstrom": [[6.223, 4.49, 6.641], [5.222, 4.206, 9.341], [8.568, 2.562, 10.894], [2.876, 2.759, 11.761], [4.573, 4.86, 14.712], [2.591, 5.488, 9.512], [1.127, 4.772, 9.497], [10.228, 7.669, 12.245], [3.149, 6.049, 10.985], [4.187, 0.811, 5.991], [7.568, 8.087, 6.092], [6.368, 3.982, 8.169], [7.666, 4.291, 5.893], [3.744, 4.384, 16.068], [9.73, 7.758, 7.574], [4.358, 2.168, 11.552], [4.166, 2.169, 8.185], [8.349, 10.212, 12.134], [9.373, 4.705, 7.828], [10.088, 3.68, 18.967], [9.56, 9.144, 11.772], [3.802, 7.548, 11.51], [4.89, 8.663, 6.446], [3.778, 7.596, 13.073], [7.974, 5.615, 11.946], [8.0, 3.979, 11.488], [7.665, 6.682, 10.708], [8.991, 1.309, 11.908], [3.679, 10.112, 8.284], [10.27, 10.38, 7.301], [7.447, 0.166, 9.448], [9.988, 9.17, 8.315], [6.169, 7.696, 6.901], [6.127, 0.39, 8.466], [6.285, 7.083, 9.955], [9.295, 1.476, 17.369], [9.416, 6.224, 5.544], [9.2, 7.764, 6.039], [9.937, 3.098, 10.161], [3.672, 4.518, 8.832], [4.031, 2.787, 16.355], [0.597, 7.314, 10.877], [1.669, 7.962, 9.866], [8.571, 9.499, 8.992], [10.389, 3.931, 8.84], [5.266, 7.927, 10.895], [7.894, 1.74, 9.646], [5.286, 3.151, 10.567], [2.305, 6.918, 8.789], [9.436, 6.2, 12.363], [9.216, 4.729, 6.198], [3.746, 9.859, 6.664], [6.428, 7.874, 8.525], [5.076, 3.48, 6.036], [2.205, 9.547, 6.124], [0.645, 10.102, 5.968], [0.906, 2.618, 6.298], [0.977, 9.071, 8.935], [0.717, 1.18, 5.496], [5.586, 5.663, 9.867], [3.995, 2.358, 6.565], [5.842, 6.102, 6.603], [2.51, 2.918, 6.173], [4.596, 0.791, 8.947], [4.109, 0.873, 10.458], [0.59, 2.769, 7.918], [10.373, 3.712, 5.622], [2.795, 8.665, 10.79], [10.183, 8.895, 5.273], [6.987, 5.774, 13.188], [7.169, 10.148, 10.968], [9.836, 1.098, 18.929], [9.791, 4.706, 22.905], [6.355, 0.971, 19.2], [6.187, 6.04, 15.018], [2.192, 4.678, 15.816], [1.042, 0.57, 23.198], [6.291, 8.479, 24.295], [2.787, 3.232, 24.297], [6.291, 9.953, 22.906], [4.527, 3.411, 20.796], [9.83, 2.358, 20.598], [6.29, 1.98, 22.712], [0.975, 0.843, 21.011], [4.631, 8.584, 20.909], [4.539, 1.936, 24.67], [1.041, 1.941, 24.67], [4.444, 0.874, 20.998], [6.282, 2.403, 20.621], [9.79, 3.234, 24.297], [2.792, 9.956, 22.912], [9.767, 7.462, 20.562], [6.288, 3.231, 24.297], [1.035, 6.094, 21.094], [1.041, 7.189, 24.671], [9.794, 8.483, 24.299], [4.661, 10.079, 19.448], [2.791, 1.983, 22.712], [2.44, 1.098, 18.934], [4.54, 0.569, 23.197], [4.538, 5.817, 23.191], [8.041, 10.078, 19.437], [6.294, 7.229, 22.708], [4.492, 6.072, 21.041], [8.036, 1.936, 24.668], [1.058, 10.004, 19.313], [5.65, 7.91, 15.23], [2.744, 2.299, 20.566], [8.042, 7.186, 24.664], [1.04, 5.822, 23.194], [6.36, 7.442, 20.603], [1.037, 4.383, 24.724], [8.097, 6.126, 20.98], [8.027, 3.377, 20.536], [1.07, 3.436, 20.964], [4.539, 4.377, 24.718], [1.098, 4.913, 19.468], [1.048, 8.578, 20.78], [9.797, 1.985, 22.714], [2.791, 8.481, 24.297], [2.923, 9.009, 19.168], [4.463, 5.326, 17.183], [7.491, 5.584, 16.391], [6.34, 8.948, 19.065], [8.039, 4.378, 24.72], [8.208, 0.206, 17.301], [9.793, 9.955, 22.91], [8.152, 0.855, 21.042], [6.01, 3.529, 18.76], [6.29, 4.703, 22.905], [2.851, 7.543, 20.65], [2.742, 3.748, 19.028], [4.542, 7.184, 24.664], [2.789, 7.232, 22.71], [9.801, 7.235, 22.711], [4.455, 0.162, 17.481], [8.039, 5.818, 23.193], [8.058, 8.625, 20.875], [2.788, 4.705, 22.909], [8.04, 0.567, 23.197], [4.543, 9.626, 24.722], [8.039, 9.627, 24.723], [1.043, 9.631, 24.727], [4.483, 4.926, 19.279], [2.392, 1.05, 16.555], [1.312, 9.698, 17.238], [3.349, 7.85, 16.788], [10.488, 1.379, 16.309], [10.015, 6.256, 18.927], [6.18, 6.171, 19.071], [9.588, 9.08, 15.71], [1.4, 1.132, 10.644], [3.299, 10.248, 15.005], [5.084, 1.433, 12.747], [2.087, 5.384, 13.438], [6.1, 1.786, 17.013], [7.763, 9.828, 13.538], [0.453, 7.816, 13.641], [2.741, 6.3, 19.056], [9.735, 8.993, 19.04], [8.292, 2.75, 17.267], [8.074, 4.859, 18.54], [5.23, 9.886, 13.95], [6.234, 0.707, 15.23]]}, "structure_after_r2SCAN": {"cell_angstrom": [10.5, 10.5, 30.0], "elements": "Si Si Si O O Si O Si O O O O O Si O Si O Si O O O Si O O Si O O O O O Si Si Si O Si Si O Si O O O O Si O Si O O O O O Si Si O O O Si Si O O O Si O O Si O O O O O O O O O O Hf O Hf Hf Hf O O Hf O O O O O O Hf Hf O Hf Hf O O Hf Hf O O Hf Hf Hf O O O Hf O Hf O Hf Hf O O O O O Hf O O Hf O O O O O O O O O O Hf O O O O O Hf O O Hf O O O Hf Th O Ba O O O Ba Ba O O Ba Th O O O O O Th Th O", "tags": "01111111100001010101110111110010001100111110011111000000000100001001011121112222112112211221212212122121211122121112112211112121121122212122222111111111111111111111", "positions_angstrom": [[6.223, 4.49, 6.641], [5.184, 4.257, 9.271], [8.651, 2.535, 10.905], [2.975, 2.685, 12.082], [4.748, 5.043, 14.171], [2.598, 5.513, 9.38], [1.131, 4.836, 9.421], [10.318, 7.65, 12.142], [3.208, 6.032, 10.85], [4.187, 0.811, 5.991], [7.568, 8.087, 6.092], [6.368, 3.982, 8.169], [7.666, 4.291, 5.893], [4.011, 4.626, 15.548], [9.73, 7.758, 7.574], [4.423, 2.223, 11.537], [4.166, 2.169, 8.185], [8.474, 10.148, 12.045], [9.373, 4.705, 7.828], [10.472, 3.993, 18.346], [9.686, 9.121, 11.582], [3.845, 7.488, 11.486], [4.89, 8.663, 6.446], [3.61, 7.546, 13.023], [8.069, 5.596, 11.862], [8.057, 3.935, 11.547], [7.76, 6.595, 10.566], [9.066, 1.247, 11.905], [3.679, 10.112, 8.284], [10.27, 10.38, 7.301], [7.454, 0.171, 9.443], [9.988, 9.17, 8.315], [6.169, 7.696, 6.901], [6.127, 0.39, 8.466], [6.339, 7.075, 9.95], [9.69, 1.788, 16.718], [9.416, 6.224, 5.544], [9.2, 7.764, 6.039], [9.965, 3.144, 10.18], [3.671, 4.556, 8.676], [4.271, 3.039, 15.815], [0.759, 7.292, 10.839], [1.761, 7.977, 9.77], [8.571, 9.499, 8.992], [10.389, 3.931, 8.84], [5.37, 7.868, 11.004], [7.912, 1.731, 9.679], [5.189, 3.271, 10.521], [2.367, 6.953, 8.667], [9.553, 6.181, 12.261], [9.216, 4.729, 6.198], [3.746, 9.859, 6.664], [6.428, 7.874, 8.525], [5.076, 3.48, 6.036], [2.205, 9.547, 6.124], [0.645, 10.102, 5.968], [0.906, 2.618, 6.298], [0.977, 9.071, 8.935], [0.717, 1.18, 5.496], [5.557, 5.717, 9.768], [3.995, 2.358, 6.565], [5.842, 6.102, 6.603], [2.51, 2.918, 6.173], [4.596, 0.791, 8.947], [4.135, 0.917, 10.47], [0.59, 2.769, 7.918], [10.373, 3.712, 5.622], [2.927, 8.643, 10.682], [10.183, 8.895, 5.273], [7.067, 5.923, 13.037], [7.203, 10.127, 10.971], [10.233, 1.408, 18.286], [10.17, 5.031, 22.251], [6.688, 1.256, 18.518], [6.301, 6.304, 14.868], [2.488, 5.141, 15.566], [1.422, 0.896, 22.544], [6.67, 8.804, 23.641], [3.166, 3.558, 23.643], [6.67, 10.278, 22.252], [4.926, 3.728, 20.211], [10.232, 2.673, 19.963], [6.67, 2.306, 22.058], [1.353, 1.165, 20.358], [4.986, 8.915, 20.2], [4.918, 2.261, 24.016], [1.42, 2.266, 24.016], [4.824, 1.162, 20.304], [6.667, 2.678, 19.979], [10.17, 3.56, 23.644], [3.172, 10.281, 22.258], [10.142, 7.77, 19.921], [6.667, 3.557, 23.643], [1.414, 6.402, 20.414], [1.42, 7.514, 24.017], [10.173, 8.809, 23.645], [4.974, 10.353, 18.706], [3.17, 2.308, 22.058], [2.895, 1.321, 18.311], [4.92, 0.894, 22.543], [4.918, 6.143, 22.537], [8.39, 10.411, 18.814], [6.673, 7.555, 22.054], [4.856, 6.404, 20.409], [8.416, 2.262, 24.015], [1.4, 10.3, 18.696], [5.709, 8.146, 14.969], [3.151, 2.586, 19.934], [8.421, 7.512, 24.01], [1.419, 6.148, 22.541], [6.722, 7.79, 19.954], [1.416, 4.708, 24.07], [8.509, 6.44, 20.292], [8.413, 3.681, 19.919], [1.478, 3.746, 20.31], [4.919, 4.703, 24.064], [1.505, 5.192, 18.8], [1.415, 8.892, 20.15], [10.176, 2.311, 22.06], [3.171, 8.807, 23.643], [3.248, 9.26, 18.455], [4.956, 5.531, 16.539], [7.954, 6.172, 15.939], [6.726, 9.256, 18.386], [8.418, 4.704, 24.066], [8.648, 0.492, 16.661], [10.172, 10.281, 22.257], [8.497, 1.187, 20.388], [6.404, 3.834, 18.158], [6.669, 5.028, 22.251], [3.216, 7.841, 19.979], [3.169, 4.015, 18.408], [4.922, 7.51, 24.01], [3.169, 7.558, 22.056], [10.181, 7.56, 22.057], [4.824, 0.387, 16.663], [8.419, 6.143, 22.539], [8.42, 8.956, 20.249], [3.167, 5.031, 22.255], [8.42, 0.893, 22.544], [4.922, 9.951, 24.068], [8.419, 9.953, 24.069], [1.422, 9.957, 24.073], [4.884, 5.218, 18.72], [2.689, 1.277, 15.97], [1.526, 9.986, 16.626], [3.106, 7.938, 15.94], [10.932, 1.908, 15.713], [10.424, 6.598, 18.223], [6.554, 6.457, 18.485], [9.446, 8.673, 15.693], [1.737, 0.282, 12.179], [3.316, 10.528, 14.161], [5.421, 1.541, 12.548], [2.07, 5.094, 13.062], [6.457, 2.135, 16.397], [7.958, 9.587, 13.418], [0.524, 7.937, 13.53], [3.152, 6.563, 18.394], [10.068, 9.278, 18.413], [8.646, 3.05, 16.648], [8.47, 5.163, 18.02], [5.558, 10.064, 13.695], [6.724, 1.004, 14.682]]}, "run_times": ["melt and quench of 2 cells with the learned potential PET-MAD, 64 runs (164 atoms): 2,105 to 6,146 s each on 4 vCPUs (AMD EPYC, Intel Xeon).", "r²SCAN relaxation, 128 runs (164 atoms): 163 to 2,644 s each on 16 vCPUs (AMD EPYC, Intel Xeon).", "HSE06 single point, 4 runs (164 atoms): 470 to 730 s each on 16 vCPUs (AMD EPYC, Intel Xeon)."]}